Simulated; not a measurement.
{"formula": "CuSi2P3", "space_group": "Cc", "property": "lattice thermal conductivity", "of": {"temperature_K": 300}, "method": {"name": "the phonons' Boltzmann equation with three-phonon, four-phonon and isotope scattering, and wave-like tunnelling between branches, on forces from r²SCAN", "program": "The DFT code, phono3py 4.13 and FourPhonon 1.3, with our own scripts for the force constants", "known_error": "In our test of r²SCAN near 300 K on 44 crystals that are bonded in three dimensions, it lay typically 13% above single crystals' measured values and 50% above polycrystals', and one in ten was off by a factor of 2."}, "notes": ["The crystal is taken as perfectly ordered, and any mixing of its elements on one kind of site, as in a solid solution, would usually lower the conductivity, and greatly if their masses differ widely.", "The conductivity is a mean over directions, for the perfect lattice as it is at 0 K, whether or not that survives to this temperature.", "The force constants were fitted to the forces in 142 randomly displaced supercells, with Born charges found by perturbation theory with r²SCAN.", "The strongest bonds set the cubic forces' share, which says little of a loosely held atom.", "The carriers' medians are weighted by the heat that each mode carries, and that of the free path needn't be the product of the other two. These medians follow whichever modes still carry the heat, so more scattering can raise them.", "Branches are counted from the lowest at each wavevector.", "The phonons' mesh has 810 wavevectors, and a listed mode's share of the heat is that of all its equivalent wavevectors together. The modes nearest Γ also stand for the longer waves that the mesh misses, so their shares, and those of the lowest frequencies, depend on the mesh.", "The grains' walls are taken to scatter every phonon.", "This cell is nearly made up of copies of a smaller one, whose branches it folds together, so tunnelling's share isn't settled. In our test, on structures that a learned potential relaxed and with its forces, practically pure MgO, Si and AlN in cells of 16 to 64 atoms got 11 to 25% less conductivity than in their own cells, and up to 22% of it counted as tunnelling, against under 1%.", "Wavevectors q are in the reciprocal axes of the conventional cell."], "values": {"conductivity_W_per_m_K": 25, "conductivity_by_axis_W_per_m_K": {"a": 26, "b": 23, "c": 25}, "isotopically_pure_conductivity_W_per_m_K": 25, "conductivity_in_100_nm_grains_W_per_m_K": 7.0, "lattice_thermal_diffusivity_mm2_per_s": 13, "isochoric_heat_capacity_MJ_per_m3_K": 1.91, "heat_carriers": {"median_free_path_nm": 510, "median_speed_km_per_s": 4.1, "median_lifetime_ps": 100, "percent_of_heat_capacity_that_carries_half_the_heat": 0.27}, "frequency_below_which_heat_is_carried_cm-1": {"50%": 49, "90%": 119}, "percent_of_heat_by_frequency_cm-1": {"0 to 40": 33, "40 to 60": 27, "60 to 80": 18, "80 to 100": 9, "100 to 120": 3, "120 to 140": 1, "140 to 160": 2, "160 to 180": 2, "180 to 200": 2, "over 200": 3}, "percent_of_heat_by_branch": {"1": 41, "2": 31, "3": 16, "4": 1, "5": 1, "6": 0, "7 to 36": 9}, "modes_that_carry_the_most_heat": [{"branch": 1, "at": "q = (0, 1/5, 1/9)", "equivalent_wavevectors": 4, "frequency_cm-1": 35, "speed_km_per_s": 4.6, "lifetime_ps": 290, "percent_of_heat": 3.8}, {"branch": 2, "at": "q = (1/9, 0, 0)", "equivalent_wavevectors": 2, "frequency_cm-1": 26, "speed_km_per_s": 4.3, "lifetime_ps": 560, "percent_of_heat": 3.6}, {"branch": 1, "at": "q = (1/9, 1/5, 0)", "equivalent_wavevectors": 4, "frequency_cm-1": 35, "speed_km_per_s": 4.5, "lifetime_ps": 260, "percent_of_heat": 3.3}, {"branch": 1, "at": "q = (1/9, 0, 0)", "equivalent_wavevectors": 2, "frequency_cm-1": 25, "speed_km_per_s": 4.2, "lifetime_ps": 520, "percent_of_heat": 3.2}, {"branch": 1, "at": "q = (0, 1/5, 0)", "equivalent_wavevectors": 2, "frequency_cm-1": 22, "speed_km_per_s": 3.6, "lifetime_ps": 580, "percent_of_heat": 2.7}, {"branch": 2, "at": "q = (0, 1/5, 0)", "equivalent_wavevectors": 2, "frequency_cm-1": 30, "speed_km_per_s": 4.9, "lifetime_ps": 300, "percent_of_heat": 2.7}, {"branch": 1, "at": "q = (1/9, 1/5, −1/9)", "equivalent_wavevectors": 4, "frequency_cm-1": 37, "speed_km_per_s": 3.9, "lifetime_ps": 280, "percent_of_heat": 2.6}, {"branch": 3, "at": "q = (0, 0, 1/9)", "equivalent_wavevectors": 2, "frequency_cm-1": 49, "speed_km_per_s": 7.6, "lifetime_ps": 120, "percent_of_heat": 2.5}], "heat_capacity_weighted_anharmonic_linewidth_percent_of_frequency": 0.64, "cubic_forces_at_classical_thermal_displacements_percent_of_harmonic": 16, "four_phonon_percent_of_heat_carrying_phonons_scattering": 5, "tunnelling_percent_of_conductivity": null}, "structure": {"cell": {"a": 6.383, "b": 11.104, "c": 6.389, "beta": 109.06}, "sites": [["Cu", "4a", 0, 0.0859, 0], ["Si", "4a", 0.0054, 0.249, 0.4969], ["Si", "4a", 0.4834, 0.0824, 0.4958], ["P", "4a", 0.1176, 0.0832, 0.3728], ["P", "4a", 0.1245, 0.2527, 0.8769], ["P", "4a", 0.1267, 0.4183, 0.3739]], "relaxed_in": "r²SCAN", "starting_structure": "a calculated one from the Alexandria database"}, "ground_state": {"method": "r²SCAN", "program": "dft", "energy_above_hull_meV_per_atom": 0, "magnetic_order": "none"}, "notes_on_the_results": {"notes": ["The conductivity would be 5% higher without four-phonon scattering, and 1% lower in the relaxation-time approximation.", "Our own correction for the longest sound waves, which phono3py's mesh samples poorly, gives 20% of the conductivity.", "A separate calculation of its harmonic spectrum, by frozen waves, found no imaginary mode at its own wavevectors.", "The remaining notes are on the crystal's structure and ground state.", "At its size, the gap in r²SCAN is typically 20 to 40% too narrow, by our tests, and can be under half the real one."]}, "run_times": {"this_property": ["Drawing of randomly displaced supercells: 2 s on 4 vCPUs (Intel Xeon).", "r²SCAN single point, 112 runs: from 13 s (48 atoms, 2×2×2 k-mesh) to 66 s (60 atoms, 12 k-points) on 16 vCPUs, summing to 53 min.", "r²SCAN single point, 34 runs: from 38 s (36 atoms, 9 k-points) to 73 s (48 atoms, 6 k-points) on 4 vCPUs, summing to 31 min.", "r²SCAN DFPT permittivity and Born charges with their ground state (12 atoms, 192 k-points, 192-point k-mesh for the field's response in a reduced basis): 5.6 min on 16 vCPUs (AMD EPYC).", "phono3py and FourPhonon, phonon Boltzmann transport with three-phonon scattering and randomly sampled four-phonon processes, after a fit of force constants to given forces (12 atoms, 810 three-phonon q-points): 9.7 min on 16 vCPUs (AMD EPYC).", "Together these used 20 vCPU-hours."]}}